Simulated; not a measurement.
{"formula": "PdAg2", "space_group": "I4/mmm", "property": "orbital make-up of the electronic states", "method": {"name": "r²SCAN, with Löwdin's projections of the states", "program": "our DFT code", "known_error": "In our tests on 61 crystals, our DFT code and VASP agreed within 0.05 eV on a centre and 1 point on a share nine times in ten, but another choice of orbitals often changes a share by 10 to 60% of itself, and typically moves a centre by 0.1 eV, or by 0.3 for an early metal's d and 0.7 for a metal's p."}, "notes": ["Our DFT code projects the states on free atoms' orbitals, made orthogonal by Löwdin's method, and our own script averages over energy, so counts and shares are approximate.", "A shell's centre is the mean energy of the middle 80% of its filled states, over all its element's atoms, and its marks are the means around their 10% and 90% points. Its count includes its share of the bonds, so a formally empty shell has one too.", "Energies are from the Fermi level, and states are counted down to −12 eV. A shell may have gaps between its marks, so its centre is a mean and needn't be a level. Weight in a distant band can pull a mark far out, and the centre too.", "Densities of states are of both spins, and are converged to about 5%, except beside narrow peaks and in dips. Those at the Fermi level are averaged over about 0.1 eV, so beside a steep edge they take in its tail."], "caution": "Some of these results are doubtful; see the notes after them.", "values": {"filled_shells": {"Pd 4d": {"electrons_per_atom": 9.5, "centre_eV": -2.07, "lower_mark_eV": -4.5, "upper_mark_eV": -0.9}, "Ag 4d": {"electrons_per_atom": 9.9, "centre_eV": -4.53, "lower_mark_eV": -5.8, "upper_mark_eV": -2.8}}, "states_at_the_fermi_level_per_eV_per_atom": 0.35, "mean_states_per_eV_per_atom_in_ranges_from_the_fermi_level": {"−1.5 to 0 eV": 1.04, "−0.3 to 0 eV": 0.36, "0 to 0.3 eV": 0.3, "0 to 1.5 eV": 0.26}, "shares_at_the_fermi_level_percent": {"Pd 4d": 42, "Ag 4d": 10, "the rest": 48}, "states_at_the_fermi_level_per_eV_per_atom_of_its_element": {"Pd 4d": 0.44, "Ag 4d": 0.052}}, "structure": {"cell": {"a": 2.877, "c": 11.878}, "sites": [["Pd", "2a", 0, 0, 0], ["Ag", "4e", 0, 0, 0.3364]], "relaxed_in": "r²SCAN", "starting_structure": "a calculated one from the Alexandria database"}, "ground_state": {"method": "r²SCAN", "program": "our DFT code", "energy_above_hull_meV_per_atom": 12, "magnetic_order": "none"}, "notes_on_the_results": {"notes": ["Within 1.5 eV of the Fermi level the density of states, per eV and atom and averaged over about 0.1 eV, is highest (1.98) at −1.05 eV. It stays above half of that from −1.83 to −0.83 eV, which reaches beyond those 1.5 eV. Within 1.5 eV of the Fermi level it is lowest (0.22) at +1.20 eV.", "The rest of the states lies in shells that aren't named, such as most elements' outer s, or in no orbital, as between the atoms. At the Fermi level it is so large that the named shells are a poor description. Most metals' empty p shells aren't projected on, so their neighbours' counts and shares take in part of that weight.", "The remaining notes are on the crystal's structure and ground state.", "Another structure of this formula, one from Alexandria in space group C2/m, lies 5 meV per atom below the crystal."]}, "run_times": {"this_property": ["Our DFT code, r²SCAN single point with density of states (3 atoms, 13×13×13 k-mesh, 23×23×23 k-mesh for the density of states): 27 s on 4 vCPUs (AMD EPYC)."]}}